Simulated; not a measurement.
{"material": "amorphous Ta₀.₉Zr₀.₁O₂.₄₅ on 4H-SiC", "family": "amorphous insulators on GaN and silicon carbide", "design": {"channel": "4H-SiC", "host": "Ta", "guest": "Zr", "share": 0.1, "nitrogen": 0}, "what": "one periodic stack of amorphous Ta₀.₉Zr₀.₁O₂.₄₅ and 4H-SiC(0001), with two interfaces", "formula": "Ta24Zr3C120H24O78Si120", "method": "Quenched from the melt with the learned potential PET-MAD, and partly relaxed in r²SCAN with the channel's inner planes held. The barriers use this stack's line-up, HSE06 edges for the channel, and dielectric-dependent PBE0 edges for the vibrating glass. The channel is two mirrored halves, whose backs are capped with hydrogen and face each other across a gap.", "check_against_measurements": {"summary": "Barriers for holes were compared with 18 photoemission values from three groups, mostly of simple oxides on GaN. A change of insulator within one group's values was 0.63 eV off, against 1.03 eV for predicting no change, but among the metal oxides alone it was hardly better than predicting no change. Barriers for electrons failed the same check (1.6 eV off, no better than no change), and oxynitrides, the interface's own dipole and the other properties are unchecked.", "properties": {"barrier for holes": {"bar": "missed, with an error in a change of 0.63 eV, where 0.5 was allowed and predicting no change gives 1.03", "least_change_taken_as_resolved": "0.65 eV"}}, "failed": {"barrier for electrons": "an error in a change of 1.63 eV, against a bar of 0.50 and 1.60 for predicting no change"}}, "caveats": ["The hybrid's gaps of these glasses can miss those of real films by about 2 eV either way. Silica's is 9.9 eV against a measured 8.9 (Afanas'ev and Stesmans, 2000), and MgO's barriers on GaN are 2.3 eV for holes and 0.1 for electrons, against a measured 1.2 and 2.8 (Supardan and colleagues, 2019)."], "caution": "Some of these results are doubtful; see the notes after them.", "quench_ps": 13.8, "barriers_ev": {"electrons": 0.291, "holes": 2.196}, "r2scan_gap_at_one_k_point_ev": 1.883, "largest_force_left_ev_angstrom": 0.137, "structure_from_learned_potential": {"lattice_angstrom": [[9.228, 5.328, 0.0], [-9.228, 5.328, 0.0], [0.0, 0.0, 46.808]], "sites_fractional": [["Si", 0.0007, 0.5038, 0.5853], ["Si", 0.1676, 0.8298, 0.5863], ["Si", 0.9998, 0.9978, 0.5864], ["Si", 0.1641, 0.3331, 0.5839], ["Si", 0.3316, 0.6616, 0.5869], ["Si", 0.3344, 0.1683, 0.5862], ["Si", 0.5013, 0.5055, 0.5868], ["Si", 0.6692, 0.8363, 0.5845], ["Si", 0.5069, 0.0024, 0.5869], ["Si", 0.6703, 0.3361, 0.5852], ["Si", 0.8369, 0.6735, 0.5872], ["Si", 0.8341, 0.1665, 0.583], ["C", 0.1699, 0.6662, 0.5719], ["C", 0.3362, 0.001, 0.574], ["C", 0.1665, 0.1655, 0.5727], ["C", 0.3339, 0.4994, 0.5719], ["C", 0.4984, 0.8312, 0.5729], ["C", 0.5014, 0.3365, 0.5735], ["C", 0.6684, 0.6685, 0.5724], ["C", 0.8357, 0.9995, 0.5711], ["C", 0.6673, 0.169, 0.5712], ["C", 0.8339, 0.5045, 0.5725], ["C", 0.0034, 0.8345, 0.5721], ["C", 0.9993, 0.3359, 0.5713], ["Si", 0.1676, 0.6666, 0.5318], ["Si", 0.3338, 0.0001, 0.5326], ["Si", 0.1664, 0.1659, 0.532], ["Si", 0.3338, 0.5005, 0.5318], ["Si", 0.499, 0.8326, 0.5322], ["Si", 0.5001, 0.3341, 0.5323], ["Si", 0.6671, 0.6668, 0.532], ["Si", 0.8338, 0.9994, 0.5313], ["Si", 0.6663, 0.167, 0.5314], ["Si", 0.8334, 0.5012, 0.532], ["Si", 0.0004, 0.8333, 0.532], ["Si", 0.9999, 0.3342, 0.5313], ["C", 0.1667, 0.5, 0.5183], ["C", 0.3333, 0.8333, 0.5183], ["C", 0.1667, 1.0, 0.5183], ["C", 0.3333, 0.3333, 0.5183], ["C", 0.5, 0.6667, 0.5183], ["C", 0.5, 0.1667, 0.5183], ["C", 0.6667, 0.5, 0.5183], ["C", 0.8333, 0.8333, 0.5183], ["C", 0.6667, 1.0, 0.5183], ["C", 0.8333, 0.3333, 0.5183], ["C", 0.0, 0.6667, 0.5183], ["C", 0.0, 0.1667, 0.5183], ["Si", 0.1667, 0.5, 0.4779], ["Si", 0.3333, 0.8333, 0.4779], ["Si", 0.1667, 1.0, 0.4779], ["Si", 0.3333, 0.3333, 0.4779], ["Si", 0.5, 0.6667, 0.4779], ["Si", 0.5, 0.1667, 0.4779], ["Si", 0.6667, 0.5, 0.4779], ["Si", 0.8333, 0.8333, 0.4779], ["Si", 0.6667, 1.0, 0.4779], ["Si", 0.8333, 0.3333, 0.4779], ["Si", 0.0, 0.6667, 0.4779], ["Si", 0.0, 0.1667, 0.4779], ["C", 0.1667, 0.6667, 0.4644], ["C", 0.3333, 0.0, 0.4644], ["C", 0.1667, 0.1667, 0.4644], ["C", 0.3333, 0.5, 0.4644], ["C", 0.5, 0.8333, 0.4644], ["C", 0.5, 0.3333, 0.4644], ["C", 0.6667, 0.6667, 0.4644], ["C", 0.8333, 0.0, 0.4644], ["C", 0.6667, 0.1667, 0.4644], ["C", 0.8333, 0.5, 0.4644], ["C", 0.0, 0.8333, 0.4644], ["C", 0.0, 0.3333, 0.4644], ["Si", 0.1667, 0.6667, 0.4241], ["Si", 0.3333, 0.0, 0.4241], ["Si", 0.1667, 0.1667, 0.4241], ["Si", 0.3333, 0.5, 0.4241], ["Si", 0.5, 0.8333, 0.4241], ["Si", 0.5, 0.3333, 0.4241], ["Si", 0.6667, 0.6667, 0.4241], ["Si", 0.8333, 0.0, 0.4241], ["Si", 0.6667, 0.1667, 0.4241], ["Si", 0.8333, 0.5, 0.4241], ["Si", 0.0, 0.8333, 0.4241], ["Si", 0.0, 0.3333, 0.4241], ["C", 1.0, 0.5, 0.4108], ["C", 0.1667, 0.8333, 0.4108], ["C", 0.0, 0.0, 0.4108], ["C", 0.1667, 0.3333, 0.4108], ["C", 0.3333, 0.6667, 0.4108], ["C", 0.3333, 0.1667, 0.4108], ["C", 0.5, 0.5, 0.4108], ["C", 0.6667, 0.8333, 0.4108], ["C", 0.5, 1.0, 0.4108], ["C", 0.6667, 0.3333, 0.4108], ["C", 0.8333, 0.6667, 0.4108], ["C", 0.8333, 0.1667, 0.4108], ["Si", 1.0, 0.5, 0.3703], ["Si", 0.1667, 0.8333, 0.3703], ["Si", 0.0, 0.0, 0.3703], ["Si", 0.1667, 0.3333, 0.3703], ["Si", 0.3333, 0.6667, 0.3703], ["Si", 0.3333, 0.1667, 0.3703], ["Si", 0.5, 0.5, 0.3703], ["Si", 0.6667, 0.8333, 0.3703], ["Si", 0.5, 1.0, 0.3703], ["Si", 0.6667, 0.3333, 0.3703], ["Si", 0.8333, 0.6667, 0.3703], ["Si", 0.8333, 0.1667, 0.3703], ["C", 0.1667, 0.6667, 0.3568], ["C", 0.3333, 0.0, 0.3568], ["C", 0.1667, 0.1667, 0.3568], ["C", 0.3333, 0.5, 0.3568], ["C", 0.5, 0.8333, 0.3568], ["C", 0.5, 0.3333, 0.3568], ["C", 0.6667, 0.6667, 0.3568], ["C", 0.8333, 0.0, 0.3568], ["C", 0.6667, 0.1667, 0.3568], ["C", 0.8333, 0.5, 0.3568], ["C", 0.0, 0.8333, 0.3568], ["C", 0.0, 0.3333, 0.3568], ["H", 0.1667, 0.6667, 0.334], ["H", 0.3333, 0.0, 0.334], ["H", 0.1667, 0.1667, 0.334], ["H", 0.3333, 0.5, 0.334], ["H", 0.5, 0.8333, 0.334], ["H", 0.5, 0.3333, 0.334], ["H", 0.6667, 0.6667, 0.334], ["H", 0.8333, 0.0, 0.334], ["H", 0.6667, 0.1667, 0.334], ["H", 0.8333, 0.5, 0.334], ["H", 0.0, 0.8333, 0.334], ["H", 0.0, 0.3333, 0.334], ["Si", 0.9998, 0.501, 0.0012], ["Si", 0.1685, 0.8398, 0.0003], ["Si", 0.001, 0.002, 0.0009], ["Si", 0.1668, 0.3359, 0.0006], ["Si", 0.3361, 0.667, 0.9983], ["Si", 0.3389, 0.1724, 0.0006], ["Si", 0.5016, 0.5007, 0.0006], ["Si", 0.6689, 0.8368, 0.0009], ["Si", 0.5038, 0.0044, 0.9988], ["Si", 0.6663, 0.3375, 0.0002], ["Si", 0.8392, 0.6735, 0.9993], ["Si", 0.8367, 0.1697, 0.0011], ["C", 0.1694, 0.6702, 0.012], ["C", 0.337, 0.0032, 0.013], ["C", 0.1682, 0.169, 0.013], ["C", 0.3345, 0.5019, 0.0132], ["C", 0.5004, 0.835, 0.0125], ["C", 0.502, 0.3366, 0.015], ["C", 0.6694, 0.6696, 0.0127], ["C", 0.8352, 0.0029, 0.0141], ["C", 0.6695, 0.1701, 0.0129], ["C", 0.8348, 0.5044, 0.0131], ["C", 0.0025, 0.8375, 0.0143], ["C", 0.0009, 0.3355, 0.0145], ["Si", 0.1675, 0.6674, 0.0533], ["Si", 0.3342, 0.0006, 0.0535], ["Si", 0.167, 0.1671, 0.0537], ["Si", 0.3335, 0.5004, 0.0536], ["Si", 0.4996, 0.8334, 0.0533], ["Si", 0.5003, 0.3338, 0.0543], ["Si", 0.6673, 0.667, 0.0535], ["Si", 0.8337, 0.0005, 0.0542], ["Si", 0.6669, 0.1672, 0.0535], ["Si", 0.8333, 0.5009, 0.0536], ["Si", 0.0003, 0.834, 0.0541], ["Si", 0.9999, 0.3335, 0.0543], ["C", 0.1667, 0.5, 0.0671], ["C", 0.3333, 0.8333, 0.0671], ["C", 0.1667, 1.0, 0.0671], ["C", 0.3333, 0.3333, 0.0671], ["C", 0.5, 0.6667, 0.0671], ["C", 0.5, 0.1667, 0.0671], ["C", 0.6667, 0.5, 0.0671], ["C", 0.8333, 0.8333, 0.0671], ["C", 0.6667, 1.0, 0.0671], ["C", 0.8333, 0.3333, 0.0671], ["C", 0.0, 0.6667, 0.0671], ["C", 0.0, 0.1667, 0.0671], ["Si", 0.1667, 0.5, 0.1076], ["Si", 0.3333, 0.8333, 0.1076], ["Si", 0.1667, 1.0, 0.1076], ["Si", 0.3333, 0.3333, 0.1076], ["Si", 0.5, 0.6667, 0.1076], ["Si", 0.5, 0.1667, 0.1076], ["Si", 0.6667, 0.5, 0.1076], ["Si", 0.8333, 0.8333, 0.1076], ["Si", 0.6667, 1.0, 0.1076], ["Si", 0.8333, 0.3333, 0.1076], ["Si", 0.0, 0.6667, 0.1076], ["Si", 0.0, 0.1667, 0.1076], ["C", 0.1667, 0.6667, 0.1211], ["C", 0.3333, 0.0, 0.1211], ["C", 0.1667, 0.1667, 0.1211], ["C", 0.3333, 0.5, 0.1211], ["C", 0.5, 0.8333, 0.1211], ["C", 0.5, 0.3333, 0.1211], ["C", 0.6667, 0.6667, 0.1211], ["C", 0.8333, 0.0, 0.1211], ["C", 0.6667, 0.1667, 0.1211], ["C", 0.8333, 0.5, 0.1211], ["C", 0.0, 0.8333, 0.1211], ["C", 0.0, 0.3333, 0.1211], ["Si", 0.1667, 0.6667, 0.1614], ["Si", 0.3333, 0.0, 0.1614], ["Si", 0.1667, 0.1667, 0.1614], ["Si", 0.3333, 0.5, 0.1614], ["Si", 0.5, 0.8333, 0.1614], ["Si", 0.5, 0.3333, 0.1614], ["Si", 0.6667, 0.6667, 0.1614], ["Si", 0.8333, 0.0, 0.1614], ["Si", 0.6667, 0.1667, 0.1614], ["Si", 0.8333, 0.5, 0.1614], ["Si", 0.0, 0.8333, 0.1614], ["Si", 0.0, 0.3333, 0.1614], ["C", 1.0, 0.5, 0.1747], ["C", 0.1667, 0.8333, 0.1747], ["C", 0.0, 0.0, 0.1747], ["C", 0.1667, 0.3333, 0.1747], ["C", 0.3333, 0.6667, 0.1747], ["C", 0.3333, 0.1667, 0.1747], ["C", 0.5, 0.5, 0.1747], ["C", 0.6667, 0.8333, 0.1747], ["C", 0.5, 1.0, 0.1747], ["C", 0.6667, 0.3333, 0.1747], ["C", 0.8333, 0.6667, 0.1747], ["C", 0.8333, 0.1667, 0.1747], ["Si", 1.0, 0.5, 0.2152], ["Si", 0.1667, 0.8333, 0.2152], ["Si", 0.0, 0.0, 0.2152], ["Si", 0.1667, 0.3333, 0.2152], ["Si", 0.3333, 0.6667, 0.2152], ["Si", 0.3333, 0.1667, 0.2152], ["Si", 0.5, 0.5, 0.2152], ["Si", 0.6667, 0.8333, 0.2152], ["Si", 0.5, 1.0, 0.2152], ["Si", 0.6667, 0.3333, 0.2152], ["Si", 0.8333, 0.6667, 0.2152], ["Si", 0.8333, 0.1667, 0.2152], ["C", 0.1667, 0.6667, 0.2286], ["C", 0.3333, 0.0, 0.2286], ["C", 0.1667, 0.1667, 0.2286], ["C", 0.3333, 0.5, 0.2286], ["C", 0.5, 0.8333, 0.2286], ["C", 0.5, 0.3333, 0.2286], ["C", 0.6667, 0.6667, 0.2286], ["C", 0.8333, 0.0, 0.2286], ["C", 0.6667, 0.1667, 0.2286], ["C", 0.8333, 0.5, 0.2286], ["C", 0.0, 0.8333, 0.2286], ["C", 0.0, 0.3333, 0.2286], ["H", 0.1667, 0.6667, 0.2515], ["H", 0.3333, 0.0, 0.2515], ["H", 0.1667, 0.1667, 0.2515], ["H", 0.3333, 0.5, 0.2515], ["H", 0.5, 0.8333, 0.2515], ["H", 0.5, 0.3333, 0.2515], ["H", 0.6667, 0.6667, 0.2515], ["H", 0.8333, 0.0, 0.2515], ["H", 0.6667, 0.1667, 0.2515], ["H", 0.8333, 0.5, 0.2515], ["H", 0.0, 0.8333, 0.2515], ["H", 0.0, 0.3333, 0.2515], ["O", 0.2942, 0.0585, 0.6806], ["Ta", 0.4489, 0.1533, 0.8071], ["Ta", 0.9446, 0.8278, 0.7344], ["O", 0.6524, 0.3423, 0.9659], ["Zr", 0.443, 0.5739, 0.8653], ["O", 0.671, 0.8406, 0.6198], ["O", 0.0094, 0.3032, 0.8326], ["O", 0.2606, 0.374, 0.8728], ["O", 0.8237, 0.8437, 0.761], ["O", 0.4845, 0.9899, 0.8815], ["O", 0.2759, 0.7399, 0.826], ["O", 0.4789, 0.6232, 0.9097], ["O", 0.5002, 0.5269, 0.6218], ["O", 0.2269, 0.7555, 0.6735], ["O", 0.1054, 0.1209, 0.8599], ["Ta", 0.1609, 0.184, 0.8978], ["O", 0.0874, 0.4918, 0.6679], ["Ta", 0.7144, 0.3497, 0.6596], ["O", 0.1465, 0.338, 0.9659], ["O", 0.2625, 0.7639, 0.7693], ["O", 0.1548, 0.3379, 0.6183], ["Ta", 0.849, 0.4937, 0.7676], ["O", 0.4908, 0.7202, 0.7838], ["Ta", 0.2003, 0.2876, 0.8321], ["O", 0.5367, 0.3525, 0.6721], ["O", 0.0036, 0.5203, 0.6196], ["O", 0.8655, 0.6987, 0.9648], ["O", 0.8558, 0.8598, 0.9193], ["O", 0.3863, 0.5724, 0.6739], ["Ta", 0.8367, 0.5074, 0.9029], ["O", 0.5154, 0.0134, 0.9642], ["O", 0.3236, 0.5017, 0.8251], ["O", 0.9908, 0.9851, 0.6211], ["O", 0.6668, 0.4843, 0.9163], ["O", 0.8943, 0.8667, 0.7008], ["O", 0.5954, 0.5279, 0.8574], ["Ta", 0.4978, 0.3421, 0.9413], ["O", 0.1445, 0.9563, 0.7416], ["O", 0.3367, 0.3038, 0.9172], ["O", 0.9976, 0.1753, 0.9183], ["O", 0.832, 0.0007, 0.6636], ["Ta", 0.9584, 0.2508, 0.7952], ["Ta", 0.8803, 0.8521, 0.6525], ["O", 0.3295, 0.6394, 0.6229], ["Ta", 0.511, 0.0211, 0.9223], ["O", 0.3558, 0.19, 0.9663], ["Ta", 0.8186, 0.9859, 0.9392], ["Ta", 0.0583, 0.6645, 0.6512], ["O", 0.9378, 0.6478, 0.7389], ["O", 0.5641, 0.7936, 0.8428], ["O", 0.6236, 0.3391, 0.8186], ["O", 0.6705, 0.4527, 0.7646], ["O", 0.1158, 0.2145, 0.7942], ["O", 0.8977, 0.5695, 0.8046], ["Ta", 0.0075, 0.3491, 0.9411], ["Ta", 0.0155, 0.8416, 0.9386], ["O", 0.6867, 0.0147, 0.9179], ["Ta", 0.291, 0.6355, 0.7947], ["O", 0.5364, 0.0112, 0.6208], ["Ta", 0.2164, 0.456, 0.6515], ["Ta", 0.3041, 0.9506, 0.7588], ["O", 0.9874, 0.9926, 0.9653], ["Ta", 0.7064, 0.0615, 0.6488], ["O", 0.8616, 0.5324, 0.6695], ["O", 0.86, 0.3552, 0.9157], ["O", 0.5766, 0.1282, 0.6704], ["O", 0.1628, 0.8071, 0.6205], ["O", 0.8283, 0.1532, 0.617], ["O", 0.8536, 0.3165, 0.7707], ["O", 0.5001, 0.4891, 0.9658], ["O", 0.3405, 0.8375, 0.9246], ["O", 0.8538, 0.1694, 0.9651], ["Ta", 0.3338, 0.6568, 0.9217], ["O", 0.3375, 0.1782, 0.6217], ["O", 0.3383, 0.6991, 0.8784], ["O", 0.6903, 0.698, 0.6659], ["O", 0.4049, 0.9457, 0.7252], ["O", 0.8449, 0.6946, 0.6218], ["O", 0.2237, 0.2931, 0.6699], ["O", 0.1408, 0.0111, 0.9142], ["O", 0.156, 0.8543, 0.9654], ["Zr", 0.6996, 0.8332, 0.7949], ["O", 0.0243, 0.8162, 0.6648], ["O", 0.3412, 0.6572, 0.9633], ["O", 0.1296, 0.4669, 0.7833], ["O", 0.501, 0.0317, 0.8261], ["O", 0.2624, 0.9915, 0.7973], ["O", 0.5141, 0.1932, 0.9191], ["O", 0.7446, 0.7002, 0.8152], ["O", 0.9929, 0.6851, 0.9147], ["O", 0.6849, 0.8572, 0.9659], ["O", 0.8255, 0.2592, 0.6638], ["Ta", 0.5338, 0.6923, 0.6487], ["O", 0.5415, 0.8658, 0.6664], ["O", 0.3461, 0.2415, 0.8249], ["Zr", 0.4013, 0.9376, 0.6839], ["Ta", 0.3476, 0.2226, 0.6607], ["O", 0.8076, 0.0528, 0.7984], ["O", 0.9933, 0.4807, 0.9662], ["O", 0.1543, 0.4855, 0.9171], ["Ta", 0.7337, 0.5297, 0.8307], ["Ta", 0.437, 0.8611, 0.8505], ["O", 0.8426, 0.5215, 0.8634], ["O", 0.4826, 0.134, 0.7683], ["O", 0.6782, 0.3401, 0.6205]]}, "structure_after_r2scan": {"lattice_angstrom": [[9.228, 5.328, 0.0], [-9.228, 5.328, 0.0], [0.0, 0.0, 46.808]], "sites_fractional": [["Si", 0.999, 0.5014, 0.5848], ["Si", 0.1645, 0.8281, 0.5858], ["Si", 0.9975, 0.9957, 0.5858], ["Si", 0.1625, 0.3314, 0.5837], ["Si", 0.3293, 0.6592, 0.5864], ["Si", 0.3323, 0.1663, 0.5861], ["Si", 0.4992, 0.5029, 0.5861], ["Si", 0.6669, 0.834, 0.5841], ["Si", 0.5047, 0.0001, 0.5865], ["Si", 0.6681, 0.3334, 0.5849], ["Si", 0.8343, 0.6705, 0.5861], ["Si", 0.8324, 0.1643, 0.5832], ["C", 0.1679, 0.6648, 0.5718], ["C", 0.3341, 0.9991, 0.574], ["C", 0.1649, 0.1641, 0.5727], ["C", 0.3319, 0.4973, 0.5716], ["C", 0.4966, 0.8294, 0.5728], ["C", 0.4997, 0.3342, 0.5734], ["C", 0.6666, 0.6667, 0.5721], ["C", 0.8336, 0.998, 0.571], ["C", 0.6661, 0.1671, 0.5713], ["C", 0.8322, 0.5018, 0.5724], ["C", 0.0012, 0.8328, 0.5717], ["C", 0.9975, 0.3336, 0.5713], ["Si", 0.1673, 0.6663, 0.5318], ["Si", 0.3335, 0.9997, 0.5325], ["Si", 0.1661, 0.1656, 0.5319], ["Si", 0.3333, 0.5, 0.5316], ["Si", 0.4986, 0.8321, 0.5321], ["Si", 0.4998, 0.3337, 0.5322], ["Si", 0.6667, 0.6665, 0.5318], ["Si", 0.8335, 0.9991, 0.5313], ["Si", 0.6662, 0.1667, 0.5315], ["Si", 0.8331, 0.5006, 0.5319], ["Si", 0.0, 0.8331, 0.5318], ["Si", 0.9994, 0.3337, 0.5313], ["C", 0.1667, 0.5, 0.5183], ["C", 0.3333, 0.8333, 0.5183], ["C", 0.1667, 1.0, 0.5183], ["C", 0.3333, 0.3333, 0.5183], ["C", 0.5, 0.6667, 0.5183], ["C", 0.5, 0.1667, 0.5183], ["C", 0.6667, 0.5, 0.5183], ["C", 0.8333, 0.8333, 0.5183], ["C", 0.6667, 1.0, 0.5183], ["C", 0.8333, 0.3333, 0.5183], ["C", 0.0, 0.6667, 0.5183], ["C", 0.0, 0.1667, 0.5183], ["Si", 0.1667, 0.5, 0.4779], ["Si", 0.3333, 0.8333, 0.4779], ["Si", 0.1667, 1.0, 0.4779], ["Si", 0.3333, 0.3333, 0.4779], ["Si", 0.5, 0.6667, 0.4779], ["Si", 0.5, 0.1667, 0.4779], ["Si", 0.6667, 0.5, 0.4779], ["Si", 0.8333, 0.8333, 0.4779], ["Si", 0.6667, 1.0, 0.4779], ["Si", 0.8333, 0.3333, 0.4779], ["Si", 0.0, 0.6667, 0.4779], ["Si", 0.0, 0.1667, 0.4779], ["C", 0.1667, 0.6667, 0.4644], ["C", 0.3333, 0.0, 0.4644], ["C", 0.1667, 0.1667, 0.4644], ["C", 0.3333, 0.5, 0.4644], ["C", 0.5, 0.8333, 0.4644], ["C", 0.5, 0.3333, 0.4644], ["C", 0.6667, 0.6667, 0.4644], ["C", 0.8333, 0.0, 0.4644], ["C", 0.6667, 0.1667, 0.4644], ["C", 0.8333, 0.5, 0.4644], ["C", 0.0, 0.8333, 0.4644], ["C", 0.0, 0.3333, 0.4644], ["Si", 0.1667, 0.6667, 0.4241], ["Si", 0.3333, 0.0, 0.4241], ["Si", 0.1667, 0.1667, 0.4241], ["Si", 0.3333, 0.5, 0.4241], ["Si", 0.5, 0.8333, 0.4241], ["Si", 0.5, 0.3333, 0.4241], ["Si", 0.6667, 0.6667, 0.4241], ["Si", 0.8333, 0.0, 0.4241], ["Si", 0.6667, 0.1667, 0.4241], ["Si", 0.8333, 0.5, 0.4241], ["Si", 0.0, 0.8333, 0.4241], ["Si", 0.0, 0.3333, 0.4241], ["C", 1.0, 0.5, 0.4108], ["C", 0.1667, 0.8333, 0.4108], ["C", 0.0, 0.0, 0.4108], ["C", 0.1667, 0.3333, 0.4108], ["C", 0.3333, 0.6667, 0.4108], ["C", 0.3333, 0.1667, 0.4108], ["C", 0.5, 0.5, 0.4108], ["C", 0.6667, 0.8333, 0.4108], ["C", 0.5, 1.0, 0.4108], ["C", 0.6667, 0.3333, 0.4108], ["C", 0.8333, 0.6667, 0.4108], ["C", 0.8333, 0.1667, 0.4108], ["Si", 1.0, 0.5, 0.3703], ["Si", 0.1667, 0.8333, 0.3703], ["Si", 0.0, 0.0, 0.3703], ["Si", 0.1667, 0.3333, 0.3703], ["Si", 0.3333, 0.6667, 0.3703], ["Si", 0.3333, 0.1667, 0.3703], ["Si", 0.5, 0.5, 0.3703], ["Si", 0.6667, 0.8333, 0.3703], ["Si", 0.5, 1.0, 0.3703], ["Si", 0.6667, 0.3333, 0.3703], ["Si", 0.8333, 0.6667, 0.3703], ["Si", 0.8333, 0.1667, 0.3703], ["C", 0.1667, 0.6667, 0.3568], ["C", 0.3333, 0.0, 0.3568], ["C", 0.1667, 0.1667, 0.3568], ["C", 0.3333, 0.5, 0.3568], ["C", 0.5, 0.8333, 0.3568], ["C", 0.5, 0.3333, 0.3568], ["C", 0.6667, 0.6667, 0.3568], ["C", 0.8333, 0.0, 0.3568], ["C", 0.6667, 0.1667, 0.3568], ["C", 0.8333, 0.5, 0.3568], ["C", 0.0, 0.8333, 0.3568], ["C", 0.0, 0.3333, 0.3568], ["H", 0.1667, 0.6667, 0.334], ["H", 0.3333, 0.0, 0.334], ["H", 0.1667, 0.1667, 0.334], ["H", 0.3333, 0.5, 0.334], ["H", 0.5, 0.8333, 0.334], ["H", 0.5, 0.3333, 0.334], ["H", 0.6667, 0.6667, 0.334], ["H", 0.8333, 0.0, 0.334], ["H", 0.6667, 0.1667, 0.334], ["H", 0.8333, 0.5, 0.334], ["H", 0.0, 0.8333, 0.334], ["H", 0.0, 0.3333, 0.334], ["Si", 0.9977, 0.4982, 0.0012], ["Si", 0.1667, 0.8367, 0.0003], ["Si", 0.9996, 0.9994, 0.0009], ["Si", 0.1655, 0.3341, 0.0005], ["Si", 0.3346, 0.6651, 0.9987], ["Si", 0.3368, 0.1694, 0.0005], ["Si", 0.4997, 0.4981, 0.0004], ["Si", 0.667, 0.8341, 0.001], ["Si", 0.5023, 0.0019, 0.9987], ["Si", 0.6646, 0.3348, 0.0001], ["Si", 0.8371, 0.6704, 0.9995], ["Si", 0.835, 0.1668, 0.0012], ["C", 0.1676, 0.6676, 0.012], ["C", 0.3354, 0.0008, 0.0129], ["C", 0.1669, 0.167, 0.0128], ["C", 0.3335, 0.5, 0.0131], ["C", 0.4992, 0.8333, 0.0126], ["C", 0.5004, 0.3343, 0.0148], ["C", 0.6675, 0.667, 0.0126], ["C", 0.8339, 0.0004, 0.0141], ["C", 0.6681, 0.168, 0.0128], ["C", 0.833, 0.5017, 0.0131], ["C", 0.0011, 0.8351, 0.0143], ["C", 0.9997, 0.3333, 0.0145], ["Si", 0.1671, 0.6669, 0.0533], ["Si", 0.3339, 0.0001, 0.0535], ["Si", 0.1667, 0.1667, 0.0536], ["Si", 0.3333, 0.4998, 0.0536], ["Si", 0.4994, 0.8331, 0.0534], ["Si", 0.5, 0.3335, 0.0542], ["Si", 0.6668, 0.6664, 0.0535], ["Si", 0.8335, 0.0, 0.0542], ["Si", 0.6667, 0.1668, 0.0535], ["Si", 0.8329, 0.5003, 0.0536], ["Si", 0.0001, 0.8336, 0.0541], ["Si", 0.9997, 0.3331, 0.0543], ["C", 0.1667, 0.5, 0.0671], ["C", 0.3333, 0.8333, 0.0671], ["C", 0.1667, 1.0, 0.0671], ["C", 0.3333, 0.3333, 0.0671], ["C", 0.5, 0.6667, 0.0671], ["C", 0.5, 0.1667, 0.0671], ["C", 0.6667, 0.5, 0.0671], ["C", 0.8333, 0.8333, 0.0671], ["C", 0.6667, 1.0, 0.0671], ["C", 0.8333, 0.3333, 0.0671], ["C", 0.0, 0.6667, 0.0671], ["C", 0.0, 0.1667, 0.0671], ["Si", 0.1667, 0.5, 0.1076], ["Si", 0.3333, 0.8333, 0.1076], ["Si", 0.1667, 1.0, 0.1076], ["Si", 0.3333, 0.3333, 0.1076], ["Si", 0.5, 0.6667, 0.1076], ["Si", 0.5, 0.1667, 0.1076], ["Si", 0.6667, 0.5, 0.1076], ["Si", 0.8333, 0.8333, 0.1076], ["Si", 0.6667, 1.0, 0.1076], ["Si", 0.8333, 0.3333, 0.1076], ["Si", 0.0, 0.6667, 0.1076], ["Si", 0.0, 0.1667, 0.1076], ["C", 0.1667, 0.6667, 0.1211], ["C", 0.3333, 0.0, 0.1211], ["C", 0.1667, 0.1667, 0.1211], ["C", 0.3333, 0.5, 0.1211], ["C", 0.5, 0.8333, 0.1211], ["C", 0.5, 0.3333, 0.1211], ["C", 0.6667, 0.6667, 0.1211], ["C", 0.8333, 0.0, 0.1211], ["C", 0.6667, 0.1667, 0.1211], ["C", 0.8333, 0.5, 0.1211], ["C", 0.0, 0.8333, 0.1211], ["C", 0.0, 0.3333, 0.1211], ["Si", 0.1667, 0.6667, 0.1614], ["Si", 0.3333, 0.0, 0.1614], ["Si", 0.1667, 0.1667, 0.1614], ["Si", 0.3333, 0.5, 0.1614], ["Si", 0.5, 0.8333, 0.1614], ["Si", 0.5, 0.3333, 0.1614], ["Si", 0.6667, 0.6667, 0.1614], ["Si", 0.8333, 0.0, 0.1614], ["Si", 0.6667, 0.1667, 0.1614], ["Si", 0.8333, 0.5, 0.1614], ["Si", 0.0, 0.8333, 0.1614], ["Si", 0.0, 0.3333, 0.1614], ["C", 1.0, 0.5, 0.1747], ["C", 0.1667, 0.8333, 0.1747], ["C", 0.0, 0.0, 0.1747], ["C", 0.1667, 0.3333, 0.1747], ["C", 0.3333, 0.6667, 0.1747], ["C", 0.3333, 0.1667, 0.1747], ["C", 0.5, 0.5, 0.1747], ["C", 0.6667, 0.8333, 0.1747], ["C", 0.5, 1.0, 0.1747], ["C", 0.6667, 0.3333, 0.1747], ["C", 0.8333, 0.6667, 0.1747], ["C", 0.8333, 0.1667, 0.1747], ["Si", 1.0, 0.5, 0.2152], ["Si", 0.1667, 0.8333, 0.2152], ["Si", 0.0, 0.0, 0.2152], ["Si", 0.1667, 0.3333, 0.2152], ["Si", 0.3333, 0.6667, 0.2152], ["Si", 0.3333, 0.1667, 0.2152], ["Si", 0.5, 0.5, 0.2152], ["Si", 0.6667, 0.8333, 0.2152], ["Si", 0.5, 1.0, 0.2152], ["Si", 0.6667, 0.3333, 0.2152], ["Si", 0.8333, 0.6667, 0.2152], ["Si", 0.8333, 0.1667, 0.2152], ["C", 0.1667, 0.6667, 0.2286], ["C", 0.3333, 0.0, 0.2286], ["C", 0.1667, 0.1667, 0.2286], ["C", 0.3333, 0.5, 0.2286], ["C", 0.5, 0.8333, 0.2286], ["C", 0.5, 0.3333, 0.2286], ["C", 0.6667, 0.6667, 0.2286], ["C", 0.8333, 0.0, 0.2286], ["C", 0.6667, 0.1667, 0.2286], ["C", 0.8333, 0.5, 0.2286], ["C", 0.0, 0.8333, 0.2286], ["C", 0.0, 0.3333, 0.2286], ["H", 0.1667, 0.6667, 0.2515], ["H", 0.3333, 0.0, 0.2515], ["H", 0.1667, 0.1667, 0.2515], ["H", 0.3333, 0.5, 0.2515], ["H", 0.5, 0.8333, 0.2515], ["H", 0.5, 0.3333, 0.2515], ["H", 0.6667, 0.6667, 0.2515], ["H", 0.8333, 0.0, 0.2515], ["H", 0.6667, 0.1667, 0.2515], ["H", 0.8333, 0.5, 0.2515], ["H", 0.0, 0.8333, 0.2515], ["H", 0.0, 0.3333, 0.2515], ["O", 0.2837, 0.0476, 0.6801], ["Ta", 0.4166, 0.1274, 0.8066], ["Ta", 0.9076, 0.7961, 0.7361], ["O", 0.6496, 0.3377, 0.9657], ["Zr", 0.422, 0.5547, 0.8657], ["O", 0.6673, 0.8365, 0.6197], ["O", 0.9801, 0.2704, 0.8342], ["O", 0.2391, 0.3565, 0.8731], ["O", 0.7838, 0.8125, 0.7623], ["O", 0.4839, 0.978, 0.8811], ["O", 0.2541, 0.7212, 0.827], ["O", 0.4664, 0.6106, 0.9096], ["O", 0.4975, 0.5241, 0.6209], ["O", 0.2206, 0.7516, 0.6715], ["O", 0.0949, 0.1031, 0.8609], ["Ta", 0.1542, 0.171, 0.8984], ["O", 0.0773, 0.4875, 0.6685], ["Ta", 0.703, 0.3421, 0.6595], ["O", 0.1457, 0.3359, 0.9657], ["O", 0.2264, 0.7345, 0.7695], ["O", 0.1516, 0.3354, 0.6181], ["Ta", 0.8183, 0.4608, 0.7687], ["O", 0.4547, 0.6891, 0.7838], ["Ta", 0.1721, 0.2664, 0.8326], ["O", 0.5244, 0.3421, 0.6717], ["O", 0.0037, 0.5163, 0.6194], ["O", 0.8606, 0.6921, 0.9649], ["O", 0.8522, 0.8539, 0.9192], ["O", 0.3769, 0.564, 0.6732], ["Ta", 0.8288, 0.4967, 0.9031], ["O", 0.513, 0.0091, 0.9639], ["O", 0.2949, 0.4787, 0.8259], ["O", 0.9858, 0.9801, 0.6206], ["O", 0.6615, 0.479, 0.9165], ["O", 0.8653, 0.8365, 0.7025], ["O", 0.568, 0.5004, 0.8584], ["Ta", 0.4938, 0.3358, 0.9414], ["O", 0.1098, 0.926, 0.7429], ["O", 0.3347, 0.2942, 0.916], ["O", 0.995, 0.1683, 0.9189], ["O", 0.8236, 0.9905, 0.6636], ["Ta", 0.9243, 0.2182, 0.7966], ["Ta", 0.8691, 0.8432, 0.6508], ["O", 0.3259, 0.6361, 0.6225], ["Ta", 0.5095, 0.0153, 0.9221], ["O", 0.3518, 0.184, 0.966], ["Ta", 0.8164, 0.9798, 0.9395], ["Ta", 0.0486, 0.661, 0.6502], ["O", 0.899, 0.6139, 0.74], ["O", 0.5445, 0.7727, 0.8418], ["O", 0.5955, 0.3068, 0.8211], ["O", 0.6383, 0.4174, 0.7672], ["O", 0.0847, 0.1903, 0.7942], ["O", 0.8697, 0.5389, 0.8054], ["Ta", 0.0021, 0.3435, 0.9415], ["Ta", 0.0111, 0.8323, 0.9388], ["O", 0.6854, 0.0089, 0.918], ["Ta", 0.2578, 0.6124, 0.7956], ["O", 0.5334, 0.0075, 0.6206], ["Ta", 0.2037, 0.4484, 0.6518], ["Ta", 0.2707, 0.9228, 0.7586], ["O", 0.9848, 0.9873, 0.9652], ["Ta", 0.6989, 0.0547, 0.6485], ["O", 0.8507, 0.5255, 0.6682], ["O", 0.8539, 0.3448, 0.9158], ["O", 0.5662, 0.1182, 0.6707], ["O", 0.1535, 0.8048, 0.6202], ["O", 0.8247, 0.149, 0.6173], ["O", 0.8215, 0.2821, 0.7712], ["O", 0.4961, 0.4835, 0.9655], ["O", 0.3366, 0.8331, 0.9241], ["O", 0.8517, 0.1643, 0.9653], ["Ta", 0.3272, 0.6507, 0.9225], ["O", 0.3326, 0.1742, 0.6215], ["O", 0.3244, 0.6853, 0.8787], ["O", 0.6802, 0.6883, 0.6644], ["O", 0.3759, 0.9201, 0.7261], ["O", 0.8412, 0.6881, 0.621], ["O", 0.2116, 0.2846, 0.6698], ["O", 0.1386, 0.9995, 0.9147], ["O", 0.153, 0.8465, 0.9653], ["Zr", 0.6623, 0.7999, 0.7962], ["O", 0.0124, 0.8112, 0.6651], ["O", 0.3383, 0.6544, 0.9637], ["O", 0.093, 0.4425, 0.7861], ["O", 0.4748, 0.0071, 0.8252], ["O", 0.2335, 0.9614, 0.7983], ["O", 0.5126, 0.1872, 0.9185], ["O", 0.7079, 0.6631, 0.8148], ["O", 0.9855, 0.6767, 0.9143], ["O", 0.6809, 0.8515, 0.9659], ["O", 0.8143, 0.251, 0.6643], ["Ta", 0.523, 0.6838, 0.6476], ["O", 0.5325, 0.8589, 0.6659], ["O", 0.3179, 0.2227, 0.8227], ["Zr", 0.3916, 0.9293, 0.6842], ["Ta", 0.3349, 0.2129, 0.6605], ["O", 0.7757, 0.0213, 0.8004], ["O", 0.9878, 0.4757, 0.9662], ["O", 0.1465, 0.4823, 0.9173], ["Ta", 0.7053, 0.4991, 0.8315], ["Ta", 0.4215, 0.8445, 0.8507], ["O", 0.8237, 0.5041, 0.8637], ["O", 0.4461, 0.1123, 0.7678], ["O", 0.6739, 0.3349, 0.6204]]}, "definitions": "The barrier for holes is the channel's valence edge less the insulator's, and that for electrons is the insulator's conduction edge less the channel's. By our own rule, the glass's valence edge passes over one filled level for every 20 anions, which in oxides usually puts it 0.2 to 0.7 eV under the highest, and with nitrogen can put it further. Its conduction edge passes over up to as many empty levels that are spread over fewer than ten atoms.", "notes_on_the_results": {"known_limit": "Against 12 measured cases on GaN and SiC, ten of this method's conduction edges were within about 0.8 eV, as often high as low. MgO's was about 3 eV too low, and that of an oxide of Al and Ti 1.5 eV too high. So a change in the barrier for electrons between insulators was no better than predicting none. "}, "run_times": ["r²SCAN and HSE06 on the channel's crystal (8 atoms): 8 s on 16 vCPUs (Intel Xeon).", "melt, quench and vibrations of the glass with PET-MAD, 6 runs (100 atoms): 765 to 1,054 s each on 4 vCPUs (Intel Xeon).", "r²SCAN relaxation of the glass in the DFT code, 6 runs (100 atoms): 142 to 385 s each on 16 vCPUs (AMD EPYC, Intel Xeon).", "levels of the glass in the DFT code, once with HSE06 and twice with dielectric-dependent PBE0, 6 runs (100 atoms): 244 to 753 s each on 16 vCPUs (AMD EPYC, Intel Xeon).", "melt and quench of the insulator on the channel with PET-MAD, 10 runs (273 atoms): 821 to 1,779 s each on 16 vCPUs (AMD EPYC, Intel Xeon).", "r²SCAN relaxation of the stack in the DFT code, 10 runs (369 atoms): 221 to 533 s each on 16 vCPUs (AMD EPYC, Intel Xeon)."]}